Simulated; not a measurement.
{"series": "surface segregation, as the face changes (dopant: Y; its sublattice: cation sites; crystal: GaN; cover: H)", "what_changes": "the face", "about": "These values are gathered from the members' own records, and the series may have further members that aren't given here. A pair of members is compared in the methods that have both. The methods disagree on it if two put it in opposite orders, each by more than any stated margin, and it's otherwise too close to tell if one is within that margin. Signs are counted likewise. A percentage is null where the mean size is within the margin. Agreement between methods doesn't show that they're right.", "quantities": [{"quantity": "the segregation energy from a deep layer to the lowest site in the outermost layer of the atoms that it replaces, with any cover left in place, in eV", "methods_and_checks": ["Plane-wave PAW DFT on slabs in the DFT code, with no zero-point terms. The structures were relaxed with r²SCAN+rVV10, and any other method is a single point on those. This sort of step missed our check against measurements. Against 6 measured segregation enthalpies on Si(001) and Ge(001), r²SCAN+rVV10 was off by 0.29 eV on average (53% of their mean size), and too low in 4. On the same structures the error was 0.30 eV (53%) in HSE06-D3(BJ), 0.26 eV (47%) in rev-vdW-DF2, 0.28 eV (51%) in RPBE. Of 9 differences over 0.3 eV between those cases, r²SCAN+rVV10 had the right sign in 8, and was off by 0.39 eV (72%) on average. The references are all one laboratory's, from growth that may not have reached equilibrium, and no compound was checked. RPBE has no dispersion term, so can put a state that dispersion binds, as it does a large adsorbed molecule, far too high. The methods' agreement is therefore also counted without it. "], "members": [{"member": "(000-1), with one top atom in four uncovered", "note": "Its own record lists a doubt.", "r²SCAN+rVV10": -0.23, "HSE06-D3(BJ)": -0.14, "rev-vdW-DF2": -0.21, "RPBE": -0.25, "ωB97M-V": -0.26}, {"member": "(0001), with one top atom in four uncovered", "note": "Its own record lists a doubt.", "r²SCAN+rVV10": -1.46, "HSE06-D3(BJ)": -1.3, "rev-vdW-DF2": -1.3, "RPBE": -1.29, "ωB97M-V": -1.49}, {"member": "(0001)-2×2 with N adatoms", "r²SCAN+rVV10": -1.63, "HSE06-D3(BJ)": -1.55, "rev-vdW-DF2": -1.43, "RPBE": -1.43, "ωB97M-V": -1.79}], "agreement": {"margin": 0.03, "all methods but RPBE": {"on_each_member's_sign": {"agree": 3, "disagree": 0}, "on_each_pair's_order": {"agree": 3, "disagree": 0}}, "all methods": {"on_each_member's_sign": {"agree": 3, "disagree": 0}, "on_each_pair's_order": {"agree": 3, "disagree": 0}}, "HSE06-D3(BJ) against r²SCAN+rVV10": {"on_each_member's_sign": {"agree": 3, "disagree": 0}, "on_each_pair's_order": {"agree": 3, "disagree": 0}, "mean_difference": 0.11, "mean_absolute_difference_as_percent_of_the_mean_size": 9.9, "mean_absolute_difference_in_changes_between_members_as_percent_of_their_mean_size": 5.7}, "rev-vdW-DF2 against r²SCAN+rVV10": {"on_each_member's_sign": {"agree": 3, "disagree": 0}, "on_each_pair's_order": {"agree": 3, "disagree": 0}, "mean_difference": 0.127, "mean_absolute_difference_as_percent_of_the_mean_size": 11.4, "mean_absolute_difference_in_changes_between_members_as_percent_of_their_mean_size": 12.9}, "ωB97M-V against r²SCAN+rVV10": {"on_each_member's_sign": {"agree": 3, "disagree": 0}, "on_each_pair's_order": {"agree": 3, "disagree": 0}, "mean_difference": -0.0733, "mean_absolute_difference_as_percent_of_the_mean_size": 6.6, "mean_absolute_difference_in_changes_between_members_as_percent_of_their_mean_size": 9.3}, "RPBE against r²SCAN+rVV10": {"on_each_member's_sign": {"agree": 3, "disagree": 0}, "on_each_pair's_order": {"agree": 3, "disagree": 0}, "mean_difference": 0.117, "mean_absolute_difference_as_percent_of_the_mean_size": 11.7, "mean_absolute_difference_in_changes_between_members_as_percent_of_their_mean_size": 15.7}}}, {"quantity": "the segregation energy from a deep layer to the lowest site in the second outermost layer of the atoms that it replaces, with any cover left in place, in eV", "methods_and_checks": ["Plane-wave PAW DFT on slabs in the DFT code, with no zero-point terms. The structures were relaxed with r²SCAN+rVV10, and any other method is a single point on those. This sort of step missed our check against measurements. Against 6 measured segregation enthalpies on Si(001) and Ge(001), r²SCAN+rVV10 was off by 0.29 eV on average (53% of their mean size), and too low in 4. On the same structures the error was 0.30 eV (53%) in HSE06-D3(BJ), 0.26 eV (47%) in rev-vdW-DF2, 0.28 eV (51%) in RPBE. Of 9 differences over 0.3 eV between those cases, r²SCAN+rVV10 had the right sign in 8, and was off by 0.39 eV (72%) on average. The references are all one laboratory's, from growth that may not have reached equilibrium, and no compound was checked. RPBE has no dispersion term, so can put a state that dispersion binds, as it does a large adsorbed molecule, far too high. The methods' agreement is therefore also counted without it. "], "members": [{"member": "(000-1), with one top atom in four uncovered", "note": "Its own record lists a doubt.", "r²SCAN+rVV10": -0.25, "HSE06-D3(BJ)": -0.24, "rev-vdW-DF2": -0.2, "RPBE": -0.15, "ωB97M-V": -0.29}, {"member": "(0001), with one top atom in four uncovered", "note": "Its own record lists a doubt.", "r²SCAN+rVV10": 0.04, "HSE06-D3(BJ)": 0.07, "rev-vdW-DF2": 0.0, "RPBE": -0.05, "ωB97M-V": 0.02}, {"member": "(0001)-2×2 with N adatoms", "r²SCAN+rVV10": -1.38, "HSE06-D3(BJ)": -1.31, "rev-vdW-DF2": -1.31, "RPBE": -1.39, "ωB97M-V": -1.46}], "agreement": {"margin": 0.03, "all methods but RPBE": {"on_each_member's_sign": {"agree": 2, "disagree": 0, "too_close_to_tell": 1}, "on_each_pair's_order": {"agree": 3, "disagree": 0}}, "all methods": {"on_each_member's_sign": {"agree": 2, "disagree": 1}, "on_each_pair's_order": {"agree": 3, "disagree": 0}}, "HSE06-D3(BJ) against r²SCAN+rVV10": {"on_each_member's_sign": {"agree": 3, "disagree": 0}, "on_each_pair's_order": {"agree": 3, "disagree": 0}, "mean_difference": 0.0367, "mean_absolute_difference_as_percent_of_the_mean_size": 6.6, "mean_absolute_difference_in_changes_between_members_as_percent_of_their_mean_size": 4.2}, "rev-vdW-DF2 against r²SCAN+rVV10": {"on_each_member's_sign": {"agree": 2, "disagree": 0, "too_close_to_tell": 1}, "on_each_pair's_order": {"agree": 3, "disagree": 0}, "mean_difference": 0.0267, "mean_absolute_difference_as_percent_of_the_mean_size": 9.6, "mean_absolute_difference_in_changes_between_members_as_percent_of_their_mean_size": 7.7}, "ωB97M-V against r²SCAN+rVV10": {"on_each_member's_sign": {"agree": 2, "disagree": 0, "too_close_to_tell": 1}, "on_each_pair's_order": {"agree": 3, "disagree": 0}, "mean_difference": -0.0467, "mean_absolute_difference_as_percent_of_the_mean_size": 8.4, "mean_absolute_difference_in_changes_between_members_as_percent_of_their_mean_size": 4.2}, "RPBE against r²SCAN+rVV10": {"on_each_member's_sign": {"agree": 2, "disagree": 1}, "on_each_pair's_order": {"agree": 3, "disagree": 0}, "mean_difference": 0.0, "mean_absolute_difference_as_percent_of_the_mean_size": 12.0, "mean_absolute_difference_in_changes_between_members_as_percent_of_their_mean_size": 13.4}}}]}